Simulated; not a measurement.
{"series": "O replaced by S, on bare bixbyite Y₂O₃(111)", "what_changes": "the coverage", "about": "These values are gathered from the members' own records, and the series may have further members that aren't given here. A pair of members is compared in the methods that have both. The methods disagree on it if two put it in opposite orders, each by more than any stated margin, and it's otherwise too close to tell if one is within that margin. Signs are counted likewise. A percentage is null where the mean size is within the margin. Agreement between methods doesn't show that they're right.", "quantities": [{"quantity": "the mean energy of O(surface) + H₂S(g) → S(surface) + H₂O(g), in eV", "methods_and_checks": ["r²SCAN+rVV10, on the lowest structures that a search on learned potentials and DFT's relaxations found. A mean or a change counts from the starting surface. RPBE, rev-vdW-DF2 and HSE06 are single points on the r²SCAN+rVV10 structures and lattice, and of those only rev-vdW-DF2 has dispersion. The cell keeps the untreated lattice, so a modified layer can be strained. Energies have no zero-point, thermal or spin–orbit terms, and none is a barrier. These values haven't been checked against measurements."], "members": [{"member": "0.5 per nm², or 1 for each (1×1) cell of the unreconstructed face", "note": "The added atoms lie on the surface, and break none of its back bonds.", "r²SCAN+rVV10": -0.34, "RPBE": -0.15, "rev-vdW-DF2": -0.2, "HSE06": -0.41}, {"member": "1.5 per nm², or 3 for each (1×1) cell of the unreconstructed face", "note": "The added atoms lie on the surface, and break none of its back bonds.", "r²SCAN+rVV10": -0.25, "RPBE": -0.08, "rev-vdW-DF2": -0.12, "HSE06": -0.33}, {"member": "3.1 per nm², or 6 for each (1×1) cell of the unreconstructed face", "note": "The added atoms lie on the surface, and break none of its back bonds.", "r²SCAN+rVV10": -0.07, "RPBE": 0.08, "rev-vdW-DF2": 0.04, "HSE06": -0.15}, {"member": "4.6 per nm², or 9 for each (1×1) cell of the unreconstructed face", "note": "Back bonds broken in the cell, besides those of the atoms that were exchanged: 3. Added atoms that lie beneath a neighbour: 1. Atoms other than H, N, O, S and halogens that lie over 1.2 Å from the starting places that they best match: 1 Y (up to 1.3 Å). New bonds among the surface's own atoms: 1 Y–O.", "r²SCAN+rVV10": 0.03, "RPBE": 0.12, "rev-vdW-DF2": 0.13, "HSE06": -0.04}, {"member": "6.2 per nm², or 12 for each (1×1) cell of the unreconstructed face", "note": "Back bonds broken in the cell, besides those of the atoms that were exchanged: 1. Added atoms that lie beneath a neighbour: 3. Atoms other than H, N, O, S and halogens that lie over 1.2 Å from the starting places that they best match: 3 Y (up to 1.5 Å).", "r²SCAN+rVV10": 0.08, "RPBE": 0.16, "rev-vdW-DF2": 0.17, "HSE06": 0.02}, {"member": "9.3 per nm², or 18 for each (1×1) cell of the unreconstructed face", "note": "Back bonds broken in the cell, besides those of the atoms that were exchanged: 2. Added atoms that lie beneath a neighbour: 7. Atoms other than H, N, O, S and halogens that lie over 1.2 Å from the starting places that they best match: 6 Y (up to 4.2 Å; 2 lifted by over 1.5 Å, and at most 2.5).", "r²SCAN+rVV10": 0.17, "RPBE": 0.27, "rev-vdW-DF2": 0.25, "HSE06": 0.13}], "agreement": {"margin": 0.03, "all methods": {"on_each_member's_sign": {"agree": 3, "disagree": 2, "too_close_to_tell": 1}, "on_each_pair's_order": {"agree": 15, "disagree": 0}}, "RPBE against r²SCAN+rVV10": {"on_each_member's_sign": {"agree": 4, "disagree": 1, "too_close_to_tell": 1}, "on_each_pair's_order": {"agree": 15, "disagree": 0}, "mean_difference": 0.13, "mean_absolute_difference_as_percent_of_the_mean_size": 83.0, "mean_absolute_difference_in_changes_between_members_as_percent_of_their_mean_size": 23.1}, "rev-vdW-DF2 against r²SCAN+rVV10": {"on_each_member's_sign": {"agree": 4, "disagree": 1, "too_close_to_tell": 1}, "on_each_pair's_order": {"agree": 15, "disagree": 0}, "mean_difference": 0.108, "mean_absolute_difference_as_percent_of_the_mean_size": 69.1, "mean_absolute_difference_in_changes_between_members_as_percent_of_their_mean_size": 11.8}, "HSE06 against r²SCAN+rVV10": {"on_each_member's_sign": {"agree": 4, "disagree": 0, "too_close_to_tell": 2}, "on_each_pair's_order": {"agree": 15, "disagree": 0}, "mean_difference": -0.0667, "mean_absolute_difference_as_percent_of_the_mean_size": 42.6, "mean_absolute_difference_in_changes_between_members_as_percent_of_their_mean_size": 7.1}}}, {"quantity": "the rise of the vacuum level over the slab's inside, in eV", "methods_and_checks": [{"for": ["0.5 per nm², or 1 for each (1×1) cell of the unreconstructed face", "1.5 per nm², or 3 for each (1×1) cell of the unreconstructed face", "3.1 per nm², or 6 for each (1×1) cell of the unreconstructed face"], "about": "r²SCAN+rVV10, on the lowest structures that a search on learned potentials and DFT's relaxations found. A mean or a change counts from the starting surface. RPBE, rev-vdW-DF2 and HSE06 are single points on the r²SCAN+rVV10 structures and lattice, and of those only rev-vdW-DF2 has dispersion. The cell keeps the untreated lattice, so a modified layer can be strained. Energies have no zero-point, thermal or spin–orbit terms, and none is a barrier. These values haven't been checked against measurements."}, {"for": ["4.6 per nm², or 9 for each (1×1) cell of the unreconstructed face", "6.2 per nm², or 12 for each (1×1) cell of the unreconstructed face", "9.3 per nm², or 18 for each (1×1) cell of the unreconstructed face"], "about": "r²SCAN+rVV10, on the lowest structures that a search on learned potentials and DFT's relaxations found. A mean or a change counts from the starting surface. RPBE, rev-vdW-DF2 and HSE06 are single points on the r²SCAN+rVV10 structures and lattice, and of those only rev-vdW-DF2 has dispersion. The cell keeps the untreated lattice, so a modified layer can be strained. Energies have no zero-point, thermal or spin–orbit terms, and none is a barrier. These values haven't been checked against measurements. A rebuilt layer's shift of levels depends on the structure that its search ended in, which all the methods share. In 76 such layers a second search moved it by a mean 22% (0.24 eV) in r²SCAN+rVV10, and by up to 2 eV, with a change of sign. It moved 78 plain overlayers' shifts by a mean 4%, and seven of those by 0.05 to 0.5 eV."}], "members": [{"member": "0.5 per nm², or 1 for each (1×1) cell of the unreconstructed face", "r²SCAN+rVV10": 0.34, "RPBE": 0.33, "rev-vdW-DF2": 0.31, "HSE06": 0.35}, {"member": "1.5 per nm², or 3 for each (1×1) cell of the unreconstructed face", "r²SCAN+rVV10": 0.99, "RPBE": 0.96, "rev-vdW-DF2": 0.91, "HSE06": 1.01}, {"member": "3.1 per nm², or 6 for each (1×1) cell of the unreconstructed face", "r²SCAN+rVV10": 1.84, "RPBE": 1.78, "rev-vdW-DF2": 1.7, "HSE06": 1.89}, {"member": "4.6 per nm², or 9 for each (1×1) cell of the unreconstructed face", "r²SCAN+rVV10": 1.9, "RPBE": 1.86, "rev-vdW-DF2": 1.75, "HSE06": 1.94}, {"member": "6.2 per nm², or 12 for each (1×1) cell of the unreconstructed face", "r²SCAN+rVV10": 2.08, "RPBE": 2.01, "rev-vdW-DF2": 1.91, "HSE06": 2.13}, {"member": "9.3 per nm², or 18 for each (1×1) cell of the unreconstructed face", "r²SCAN+rVV10": 1.55, "RPBE": 1.5, "rev-vdW-DF2": 1.4, "HSE06": 1.58}], "agreement": {"margin": 0.03, "all methods": {"on_each_member's_sign": {"agree": 6, "disagree": 0}, "on_each_pair's_order": {"agree": 15, "disagree": 0}}, "RPBE against r²SCAN+rVV10": {"on_each_member's_sign": {"agree": 6, "disagree": 0}, "on_each_pair's_order": {"agree": 15, "disagree": 0}, "mean_difference": -0.0433, "mean_absolute_difference_as_percent_of_the_mean_size": 3.0, "mean_absolute_difference_in_changes_between_members_as_percent_of_their_mean_size": 3.4}, "rev-vdW-DF2 against r²SCAN+rVV10": {"on_each_member's_sign": {"agree": 6, "disagree": 0}, "on_each_pair's_order": {"agree": 15, "disagree": 0}, "mean_difference": -0.12, "mean_absolute_difference_as_percent_of_the_mean_size": 8.3, "mean_absolute_difference_in_changes_between_members_as_percent_of_their_mean_size": 7.8}, "HSE06 against r²SCAN+rVV10": {"on_each_member's_sign": {"agree": 6, "disagree": 0}, "on_each_pair's_order": {"agree": 15, "disagree": 0}, "mean_difference": 0.0333, "mean_absolute_difference_as_percent_of_the_mean_size": 2.3, "mean_absolute_difference_in_changes_between_members_as_percent_of_their_mean_size": 2.6}}}, {"quantity": "the mean energy of O(surface) + H₂S(g) → S(surface) + H₂O(g), with the RPA, in eV", "methods_and_checks": ["r²SCAN+rVV10, as for the other mean energy. The RPA is exact exchange and the random-phase approximation's correlation on PBEsol's orbitals, in the DFT code, as single points without spin on the r²SCAN+rVV10 structures, and rSE adds renormalised single excitations. The slabs have one shifted k-point, or 2×2 where that needed a large correction, and 10 Å or more of vacuum, and the response a cutoff of 200 eV, with the DFT code's own corrections for the mesh and that cutoff. A 2×2 mesh moved three such energies by at most 2%, and six with large corrections by 1 to 22% (about 0.02 eV at most). 400 eV moved three on Si(100) by about 1%. These values haven't been checked against measurements."], "members": [{"member": "0.5 per nm², or 1 for each (1×1) cell of the unreconstructed face", "note": "rSE may overbind on a metal with an empty d shell: against 13 measured adsorptions on TiO₂ it did so by a mean 29% (0.23 eV), where the plain RPA erred by 8%.", "r²SCAN+rVV10": -0.34, "RPA": -0.29, "RPA+rSE": -0.09}, {"member": "1.5 per nm², or 3 for each (1×1) cell of the unreconstructed face", "note": "rSE may overbind on a metal with an empty d shell: against 13 measured adsorptions on TiO₂ it did so by a mean 29% (0.23 eV), where the plain RPA erred by 8%.", "r²SCAN+rVV10": -0.25, "RPA": -0.21, "RPA+rSE": 0.0}, {"member": "3.1 per nm², or 6 for each (1×1) cell of the unreconstructed face", "note": "rSE may overbind on a metal with an empty d shell: against 13 measured adsorptions on TiO₂ it did so by a mean 29% (0.23 eV), where the plain RPA erred by 8%.", "r²SCAN+rVV10": -0.07, "RPA": -0.04, "RPA+rSE": 0.16}, {"member": "4.6 per nm², or 9 for each (1×1) cell of the unreconstructed face", "note": "rSE may overbind on a metal with an empty d shell: against 13 measured adsorptions on TiO₂ it did so by a mean 29% (0.23 eV), where the plain RPA erred by 8%.", "r²SCAN+rVV10": 0.03, "RPA": 0.1, "RPA+rSE": 0.27}, {"member": "6.2 per nm², or 12 for each (1×1) cell of the unreconstructed face", "note": "rSE may overbind on a metal with an empty d shell: against 13 measured adsorptions on TiO₂ it did so by a mean 29% (0.23 eV), where the plain RPA erred by 8%.", "r²SCAN+rVV10": 0.08, "RPA": 0.14, "RPA+rSE": 0.3}, {"member": "9.3 per nm², or 18 for each (1×1) cell of the unreconstructed face", "note": "rSE may overbind on a metal with an empty d shell: against 13 measured adsorptions on TiO₂ it did so by a mean 29% (0.23 eV), where the plain RPA erred by 8%.", "r²SCAN+rVV10": 0.17, "RPA": 0.24, "RPA+rSE": 0.38}], "agreement": {"margin": 0.03, "all methods": {"on_each_member's_sign": {"agree": 3, "disagree": 1, "too_close_to_tell": 2}, "on_each_pair's_order": {"agree": 14, "disagree": 0, "too_close_to_tell": 1}}, "RPA against r²SCAN+rVV10": {"on_each_member's_sign": {"agree": 5, "disagree": 0, "too_close_to_tell": 1}, "on_each_pair's_order": {"agree": 15, "disagree": 0}, "mean_difference": 0.0533, "mean_absolute_difference_as_percent_of_the_mean_size": 34.0, "mean_absolute_difference_in_changes_between_members_as_percent_of_their_mean_size": 8.2}, "RPA+rSE against r²SCAN+rVV10": {"on_each_member's_sign": {"agree": 3, "disagree": 1, "too_close_to_tell": 2}, "on_each_pair's_order": {"agree": 14, "disagree": 0, "too_close_to_tell": 1}, "mean_difference": 0.233, "mean_absolute_difference_as_percent_of_the_mean_size": 148.9, "mean_absolute_difference_in_changes_between_members_as_percent_of_their_mean_size": 8.2}}}]}